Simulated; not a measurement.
{"formula": "Cs3ZnH5", "space_group": "I4/mcm", "property": "large polarons", "method": {"name": "r²SCAN, by Fröhlich's model and Feynman's solution of it, from the band masses, the Born charges and the vibrations at Γ", "program": "dft", "known_error": "In our tests on six simple semiconductors and halides, the electrons' coupling lay within 20% of the value that follows from measurements in five (listed by Devreese, arXiv:cond-mat/0004497) and was half of it in CuCl (whose measured phonon we took from memory), and holes, edges of d or f bands and compounds of Pb, Bi or Po weren't tested."}, "notes": ["Masses are in electron masses, at the polar phonons' energy from each band edge, and α is the Fröhlich coupling. The model leaves out short-range forces, which can trap a carrier whatever its α.", "The remaining notes are on the crystal's structure and ground state.", "The gap in r²SCAN is typically 20 to 30% too narrow, by our tests."], "caution": "Some of these results are doubtful; see the notes after them.", "values": {"electron_frohlich_coupling": null, "electron_polaron_binding_meV": null, "electron_polaron_mass_m_e": null, "hole_frohlich_coupling": 3.65, "hole_polaron_binding_meV": 175, "hole_polaron_mass_m_e": 1.9, "mean_longitudinal_polar_phonon_meV": 46}, "structure": {"cell": {"a": 8.246, "c": 12.206}, "sites": [["Cs", "4a", 0, 0, 0.25], ["Cs", "8h", 0.1781, 0.6781, 0], ["Zn", "4b", 0, 0.5, 0.25], ["H", "4c", 0, 0, 0], ["H", "16l", 0.1149, 0.6149, 0.3297]], "relaxed_in": "r²SCAN", "starting_structure": "a calculated one from the Materials Project"}, "ground_state": {"method": "r²SCAN", "program": "dft", "energy_above_hull_meV_per_atom": 0, "magnetic_order": "none"}, "notes_on_the_results": {"notes": ["ε∞ is 3.09 and ε₀ is 8.44, and 1/ε∞ − 1/ε₀, as a mean over directions, is 0.205. The longitudinal polar modes that screen most lie between 13 and 92 meV. One mean stands for them only roughly.", "Electrons, at Γ: the conductivity mass is 0.86, and α uses ⟨√m⟩² = 0.77. Summed over the polar modes, α is 3.62, and with a mean phonon of 45 meV the length √(ħ/2mω) is 10.5 Å. The polaron is bound by 172 meV, and its mass is 2.7. With the band's anisotropy, the coupling adds to the polaron's mass, to first order, as α = 5.09 would in a round band. By direction and band, the masses run from about 0.51 to 4.2 or more, so one mass stands for them only roughly. The conductivity mass and the polaron's mass are unsure, since they depend on how the band is interpolated and averaged between the calculated directions. The band is no ellipsoid, and by a rough estimate its warping could change the polaron's mass by over a fifth. None of these numbers for the electrons counts as a value, since in some directions their band turns back short of the energy at which its mass is fitted, so that the fitted masses jump from one direction to the next, and since in r²SCAN another valley, or a flat stretch of the band, lies within 0.05 eV of their edge, and the model leaves that out.", "Holes, at Γ: the conductivity mass is 0.82, and α uses ⟨√m⟩² = 0.80. Summed over the polar modes, α is 3.65, and with a mean phonon of 45 meV the length √(ħ/2mω) is 10.3 Å. The polaron is bound by 175 meV, and its mass is 1.9.", "Each band within 0.12 eV of an edge is calculated out to 0.4 Å⁻¹ from it, and interpolated smoothly between the calculated directions. The conductivity mass is from the carriers' mean squared speed in those bands, by Boltzmann's weights. Their kT is set to two fifths of the phonons' energy, so that a parabolic band's current would be carried at that energy.", "For the coupling and the range of masses, a band is taken as a parabola in each direction, which understates α and the polaron's mass where it flattens further out. Where it doesn't reach the phonons' energy, the parabola is fitted where it comes nearest to that, and is rough. In the coupling, a split-off band counts by its Boltzmann factor at 300 K, or is left out if it's over 0.04 eV away and flat in some direction. A polaron's mass is the conductivity mass times the factor that Feynman's whole solution gives for the ellipsoid that best fits its band.", "The lowest vibration at Γ, at 19 cm⁻¹, is too near zero to tell whether the crystal would distort."]}, "run_times": {"this_property": ["r²SCAN DFPT Γ-point phonons, permittivity and Born charges with their ground state (18 atoms, 3×3×3 k-mesh, further k-points of its own for the field's response): 28 s on 16 vCPUs (AMD EPYC).", "r²SCAN single point with band energies (18 atoms, 3×3×3 k-mesh, bands at 49 k-points): 5 s on 16 vCPUs (AMD EPYC).", "Together these used 8.8 vCPU-minutes."]}}